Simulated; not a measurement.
{"material": "amorphous Y₂Zr₂O₇ on 4H-SiC", "family": "amorphous insulators on GaN and silicon carbide", "design": {"channel": "4H-SiC", "host": "Zr", "guest": "Y", "share": 0.5, "nitrogen": 0}, "what": "one periodic stack of partly crystallised Y₂Zr₂O₇ and 4H-SiC(0001), with two interfaces", "formula": "Y16Zr16C120H24O68Si120", "method": "Quenched from the melt with the learned potential PET-MAD, and partly relaxed in r²SCAN with the channel's inner planes held. The barriers use this stack's line-up, HSE06 edges for the channel, and dielectric-dependent PBE0 edges for the vibrating glass. The channel is two mirrored halves, whose backs are capped with hydrogen and face each other across a gap.", "check_against_measurements": {"summary": "Barriers for holes were compared with 18 photoemission values from three groups, mostly of simple oxides on GaN. A change of insulator within one group's values was 0.63 eV off, against 1.03 eV for predicting no change, but among the metal oxides alone it was hardly better than predicting no change. Barriers for electrons failed the same check (1.6 eV off, no better than no change), and oxynitrides, the interface's own dipole and the other properties are unchecked.", "properties": {"barrier for holes": {"bar": "missed, with an error in a change of 0.63 eV, where 0.5 was allowed and predicting no change gives 1.03", "least_change_taken_as_resolved": "0.65 eV"}}, "failed": {"barrier for electrons": "an error in a change of 1.63 eV, against a bar of 0.50 and 1.60 for predicting no change"}}, "known_limit": "Against 12 measured cases on GaN and SiC, ten of this method's conduction edges were within about 0.8 eV, as often high as low. MgO's was about 3 eV too low, and that of an oxide of Al and Ti 1.5 eV too high. So a change in the barrier for electrons between insulators was no better than predicting none.", "caveats": ["By our own rule, a cell is partly crystallised if its cations' strongest Bragg peak is over half a perfect crystal's. Glassy ones have 0.15 to 0.4 of it, and some lie between.", "The hybrid's gaps of these glasses can miss those of real films by about 2 eV either way. Silica's is 9.9 eV against a measured 8.9 (Afanas'ev and Stesmans, 2000), and MgO's barriers on GaN are 2.3 eV for holes and 0.1 for electrons, against a measured 1.2 and 2.8 (Supardan and colleagues, 2019)."], "quench_ps": 13.8, "partly_crystallised": true, "strongest_bragg_peak_of_the_cations": 0.535, "barriers_ev": {"electrons": -0.052, "holes": 2.641}, "r2scan_gap_at_one_k_point_ev": 2.171, "largest_force_left_ev_angstrom": 0.3, "structure_from_learned_potential": {"lattice_angstrom": [[9.228, 5.328, 0.0], [-9.228, 5.328, 0.0], [0.0, 0.0, 44.383]], "sites_fractional": [["Si", 0.9992, 0.4989, 0.6171], ["Si", 0.1718, 0.8452, 0.618], ["Si", 0.9989, 0.0034, 0.6182], ["Si", 0.1648, 0.3362, 0.619], ["Si", 0.3355, 0.676, 0.6181], ["Si", 0.3343, 0.1753, 0.6157], ["Si", 0.4949, 0.506, 0.6189], ["Si", 0.6662, 0.8363, 0.6193], ["Si", 0.501, 0.0045, 0.6176], ["Si", 0.6653, 0.336, 0.6165], ["Si", 0.8315, 0.667, 0.6188], ["Si", 0.8327, 0.1669, 0.6174], ["C", 0.1654, 0.6717, 0.6046], ["C", 0.3362, 0.0067, 0.6029], ["C", 0.1648, 0.1701, 0.6035], ["C", 0.3304, 0.5045, 0.6039], ["C", 0.5017, 0.8388, 0.6035], ["C", 0.5018, 0.3418, 0.6033], ["C", 0.6657, 0.669, 0.6046], ["C", 0.8325, 0.0013, 0.6037], ["C", 0.6667, 0.1697, 0.6034], ["C", 0.8334, 0.5017, 0.6034], ["C", 0.9997, 0.8357, 0.6046], ["C", 0.999, 0.3338, 0.6033], ["Si", 0.1663, 0.6675, 0.5612], ["Si", 0.3337, 0.0007, 0.5605], ["Si", 0.1658, 0.1673, 0.5609], ["Si", 0.3329, 0.5008, 0.5613], ["Si", 0.5005, 0.8342, 0.561], ["Si", 0.5006, 0.3354, 0.5607], ["Si", 0.6663, 0.667, 0.5615], ["Si", 0.833, 0.9999, 0.5611], ["Si", 0.6665, 0.1669, 0.5607], ["Si", 0.8333, 0.5003, 0.5608], ["Si", 0.9997, 0.8336, 0.5613], ["Si", 0.0, 0.3332, 0.5608], ["C", 0.1667, 0.5, 0.5467], ["C", 0.3333, 0.8333, 0.5467], ["C", 0.1667, 1.0, 0.5467], ["C", 0.3333, 0.3333, 0.5467], ["C", 0.5, 0.6667, 0.5467], ["C", 0.5, 0.1667, 0.5467], ["C", 0.6667, 0.5, 0.5467], ["C", 0.8333, 0.8333, 0.5467], ["C", 0.6667, 1.0, 0.5467], ["C", 0.8333, 0.3333, 0.5467], ["C", 0.0, 0.6667, 0.5467], ["C", 0.0, 0.1667, 0.5467], ["Si", 0.1667, 0.5, 0.504], ["Si", 0.3333, 0.8333, 0.504], ["Si", 0.1667, 1.0, 0.504], ["Si", 0.3333, 0.3333, 0.504], ["Si", 0.5, 0.6667, 0.504], ["Si", 0.5, 0.1667, 0.504], ["Si", 0.6667, 0.5, 0.504], ["Si", 0.8333, 0.8333, 0.504], ["Si", 0.6667, 1.0, 0.504], ["Si", 0.8333, 0.3333, 0.504], ["Si", 0.0, 0.6667, 0.504], ["Si", 0.0, 0.1667, 0.504], ["C", 0.1667, 0.6667, 0.4898], ["C", 0.3333, 0.0, 0.4898], ["C", 0.1667, 0.1667, 0.4898], ["C", 0.3333, 0.5, 0.4898], ["C", 0.5, 0.8333, 0.4898], ["C", 0.5, 0.3333, 0.4898], ["C", 0.6667, 0.6667, 0.4898], ["C", 0.8333, 0.0, 0.4898], ["C", 0.6667, 0.1667, 0.4898], ["C", 0.8333, 0.5, 0.4898], ["C", 0.0, 0.8333, 0.4898], ["C", 0.0, 0.3333, 0.4898], ["Si", 0.1667, 0.6667, 0.4472], ["Si", 0.3333, 0.0, 0.4472], ["Si", 0.1667, 0.1667, 0.4472], ["Si", 0.3333, 0.5, 0.4472], ["Si", 0.5, 0.8333, 0.4472], ["Si", 0.5, 0.3333, 0.4472], ["Si", 0.6667, 0.6667, 0.4472], ["Si", 0.8333, 0.0, 0.4472], ["Si", 0.6667, 0.1667, 0.4472], ["Si", 0.8333, 0.5, 0.4472], ["Si", 0.0, 0.8333, 0.4472], ["Si", 0.0, 0.3333, 0.4472], ["C", 1.0, 0.5, 0.4332], ["C", 0.1667, 0.8333, 0.4332], ["C", 0.0, 0.0, 0.4332], ["C", 0.1667, 0.3333, 0.4332], ["C", 0.3333, 0.6667, 0.4332], ["C", 0.3333, 0.1667, 0.4332], ["C", 0.5, 0.5, 0.4332], ["C", 0.6667, 0.8333, 0.4332], ["C", 0.5, 1.0, 0.4332], ["C", 0.6667, 0.3333, 0.4332], ["C", 0.8333, 0.6667, 0.4332], ["C", 0.8333, 0.1667, 0.4332], ["Si", 1.0, 0.5, 0.3905], ["Si", 0.1667, 0.8333, 0.3905], ["Si", 0.0, 0.0, 0.3905], ["Si", 0.1667, 0.3333, 0.3905], ["Si", 0.3333, 0.6667, 0.3905], ["Si", 0.3333, 0.1667, 0.3905], ["Si", 0.5, 0.5, 0.3905], ["Si", 0.6667, 0.8333, 0.3905], ["Si", 0.5, 1.0, 0.3905], ["Si", 0.6667, 0.3333, 0.3905], ["Si", 0.8333, 0.6667, 0.3905], ["Si", 0.8333, 0.1667, 0.3905], ["C", 0.1667, 0.6667, 0.3763], ["C", 0.3333, 0.0, 0.3763], ["C", 0.1667, 0.1667, 0.3763], ["C", 0.3333, 0.5, 0.3763], ["C", 0.5, 0.8333, 0.3763], ["C", 0.5, 0.3333, 0.3763], ["C", 0.6667, 0.6667, 0.3763], ["C", 0.8333, 0.0, 0.3763], ["C", 0.6667, 0.1667, 0.3763], ["C", 0.8333, 0.5, 0.3763], ["C", 0.0, 0.8333, 0.3763], ["C", 0.0, 0.3333, 0.3763], ["H", 0.1667, 0.6667, 0.3522], ["H", 0.3333, 0.0, 0.3522], ["H", 0.1667, 0.1667, 0.3522], ["H", 0.3333, 0.5, 0.3522], ["H", 0.5, 0.8333, 0.3522], ["H", 0.5, 0.3333, 0.3522], ["H", 0.6667, 0.6667, 0.3522], ["H", 0.8333, 0.0, 0.3522], ["H", 0.6667, 0.1667, 0.3522], ["H", 0.8333, 0.5, 0.3522], ["H", 0.0, 0.8333, 0.3522], ["H", 0.0, 0.3333, 0.3522], ["Si", 0.0053, 0.5022, 0.0001], ["Si", 0.1667, 0.8339, 0.0015], ["Si", 0.9971, 0.9988, 0.0002], ["Si", 0.1628, 0.3294, 0.9987], ["Si", 0.3366, 0.6674, 0.9988], ["Si", 0.3363, 0.1685, 0.9996], ["Si", 0.4962, 0.4991, 1.0], ["Si", 0.6684, 0.8322, 0.0007], ["Si", 0.5018, 0.9956, 0.9991], ["Si", 0.664, 0.3331, 0.9995], ["Si", 0.8314, 0.6625, 0.0011], ["Si", 0.8311, 0.1707, 1.0], ["C", 0.171, 0.6694, 0.014], ["C", 0.3356, 0.0003, 0.0135], ["C", 0.1665, 0.1647, 0.0132], ["C", 0.3293, 0.4981, 0.0134], ["C", 0.501, 0.8315, 0.0143], ["C", 0.4996, 0.3344, 0.0144], ["C", 0.6654, 0.6643, 0.0142], ["C", 0.8331, 0.0023, 0.014], ["C", 0.6631, 0.1658, 0.0137], ["C", 0.834, 0.4974, 0.014], ["C", 0.9985, 0.8326, 0.0145], ["C", 0.0003, 0.3332, 0.0143], ["Si", 0.1678, 0.6671, 0.0567], ["Si", 0.3342, 0.0003, 0.0565], ["Si", 0.1667, 0.1666, 0.0563], ["Si", 0.3323, 0.4996, 0.0563], ["Si", 0.4999, 0.8329, 0.0567], ["Si", 0.5, 0.3336, 0.0567], ["Si", 0.6661, 0.6659, 0.0568], ["Si", 0.8334, 0.0007, 0.0566], ["Si", 0.6659, 0.1665, 0.0564], ["Si", 0.8332, 0.4991, 0.0566], ["Si", 0.9997, 0.8334, 0.057], ["Si", 0.0002, 0.3333, 0.0566], ["C", 0.1667, 0.5, 0.0708], ["C", 0.3333, 0.8333, 0.0708], ["C", 0.1667, 1.0, 0.0708], ["C", 0.3333, 0.3333, 0.0708], ["C", 0.5, 0.6667, 0.0708], ["C", 0.5, 0.1667, 0.0708], ["C", 0.6667, 0.5, 0.0708], ["C", 0.8333, 0.8333, 0.0708], ["C", 0.6667, 1.0, 0.0708], ["C", 0.8333, 0.3333, 0.0708], ["C", 0.0, 0.6667, 0.0708], ["C", 0.0, 0.1667, 0.0708], ["Si", 0.1667, 0.5, 0.1135], ["Si", 0.3333, 0.8333, 0.1135], ["Si", 0.1667, 1.0, 0.1135], ["Si", 0.3333, 0.3333, 0.1135], ["Si", 0.5, 0.6667, 0.1135], ["Si", 0.5, 0.1667, 0.1135], ["Si", 0.6667, 0.5, 0.1135], ["Si", 0.8333, 0.8333, 0.1135], ["Si", 0.6667, 1.0, 0.1135], ["Si", 0.8333, 0.3333, 0.1135], ["Si", 0.0, 0.6667, 0.1135], ["Si", 0.0, 0.1667, 0.1135], ["C", 0.1667, 0.6667, 0.1277], ["C", 0.3333, 0.0, 0.1277], ["C", 0.1667, 0.1667, 0.1277], ["C", 0.3333, 0.5, 0.1277], ["C", 0.5, 0.8333, 0.1277], ["C", 0.5, 0.3333, 0.1277], ["C", 0.6667, 0.6667, 0.1277], ["C", 0.8333, 0.0, 0.1277], ["C", 0.6667, 0.1667, 0.1277], ["C", 0.8333, 0.5, 0.1277], ["C", 0.0, 0.8333, 0.1277], ["C", 0.0, 0.3333, 0.1277], ["Si", 0.1667, 0.6667, 0.1702], ["Si", 0.3333, 0.0, 0.1702], ["Si", 0.1667, 0.1667, 0.1702], ["Si", 0.3333, 0.5, 0.1702], ["Si", 0.5, 0.8333, 0.1702], ["Si", 0.5, 0.3333, 0.1702], ["Si", 0.6667, 0.6667, 0.1702], ["Si", 0.8333, 0.0, 0.1702], ["Si", 0.6667, 0.1667, 0.1702], ["Si", 0.8333, 0.5, 0.1702], ["Si", 0.0, 0.8333, 0.1702], ["Si", 0.0, 0.3333, 0.1702], ["C", 1.0, 0.5, 0.1843], ["C", 0.1667, 0.8333, 0.1843], ["C", 0.0, 0.0, 0.1843], ["C", 0.1667, 0.3333, 0.1843], ["C", 0.3333, 0.6667, 0.1843], ["C", 0.3333, 0.1667, 0.1843], ["C", 0.5, 0.5, 0.1843], ["C", 0.6667, 0.8333, 0.1843], ["C", 0.5, 1.0, 0.1843], ["C", 0.6667, 0.3333, 0.1843], ["C", 0.8333, 0.6667, 0.1843], ["C", 0.8333, 0.1667, 0.1843], ["Si", 1.0, 0.5, 0.2269], ["Si", 0.1667, 0.8333, 0.2269], ["Si", 0.0, 0.0, 0.2269], ["Si", 0.1667, 0.3333, 0.2269], ["Si", 0.3333, 0.6667, 0.2269], ["Si", 0.3333, 0.1667, 0.2269], ["Si", 0.5, 0.5, 0.2269], ["Si", 0.6667, 0.8333, 0.2269], ["Si", 0.5, 1.0, 0.2269], ["Si", 0.6667, 0.3333, 0.2269], ["Si", 0.8333, 0.6667, 0.2269], ["Si", 0.8333, 0.1667, 0.2269], ["C", 0.1667, 0.6667, 0.2411], ["C", 0.3333, 0.0, 0.2411], ["C", 0.1667, 0.1667, 0.2411], ["C", 0.3333, 0.5, 0.2411], ["C", 0.5, 0.8333, 0.2411], ["C", 0.5, 0.3333, 0.2411], ["C", 0.6667, 0.6667, 0.2411], ["C", 0.8333, 0.0, 0.2411], ["C", 0.6667, 0.1667, 0.2411], ["C", 0.8333, 0.5, 0.2411], ["C", 0.0, 0.8333, 0.2411], ["C", 0.0, 0.3333, 0.2411], ["H", 0.1667, 0.6667, 0.2652], ["H", 0.3333, 0.0, 0.2652], ["H", 0.1667, 0.1667, 0.2652], ["H", 0.3333, 0.5, 0.2652], ["H", 0.5, 0.8333, 0.2652], ["H", 0.5, 0.3333, 0.2652], ["H", 0.6667, 0.6667, 0.2652], ["H", 0.8333, 0.0, 0.2652], ["H", 0.6667, 0.1667, 0.2652], ["H", 0.8333, 0.5, 0.2652], ["H", 0.0, 0.8333, 0.2652], ["H", 0.0, 0.3333, 0.2652], ["Zr", 0.3039, 0.7821, 0.744], ["O", 0.8384, 0.4927, 0.7068], ["Zr", 0.28, 0.2241, 0.7334], ["O", 0.6137, 0.4503, 0.8535], ["O", 0.5222, 0.5338, 0.8031], ["O", 0.6784, 0.4806, 0.9108], ["Y", 0.4796, 0.598, 0.758], ["O", 0.3511, 0.6708, 0.9614], ["O", 0.6663, 0.3343, 0.6548], ["O", 0.1361, 0.9913, 0.9092], ["Zr", 0.3668, 0.0645, 0.6813], ["Zr", 0.6125, 0.0339, 0.8122], ["O", 0.3689, 0.2005, 0.7701], ["O", 0.8274, 0.1831, 0.9634], ["Y", 0.3449, 0.0008, 0.9326], ["Y", 0.6008, 0.9296, 0.6915], ["O", 0.1898, 0.8707, 0.6554], ["O", 0.4713, 0.6506, 0.9033], ["O", 0.9552, 0.7869, 0.7113], ["Zr", 0.8487, 0.6423, 0.7458], ["O", 0.7156, 0.1172, 0.7741], ["Zr", 0.353, 0.7901, 0.8621], ["O", 0.023, 0.5134, 0.9639], ["Y", 0.5741, 0.1847, 0.7491], ["O", 0.1506, 0.3159, 0.9617], ["O", 0.4998, 0.0132, 0.6552], ["Y", 0.8258, 0.6055, 0.872], ["O", 0.9858, 0.9892, 0.9626], ["O", 0.4765, 0.764, 0.7304], ["O", 0.8548, 0.6132, 0.8197], ["Zr", 0.7597, 0.9604, 0.8637], ["O", 0.9933, 0.1474, 0.8732], ["O", 0.0013, 0.4101, 0.8201], ["O", 0.3391, 0.2501, 0.8466], ["O", 0.373, 0.8424, 0.9054], ["O", 0.8294, 0.652, 0.6557], ["O", 0.9773, 0.6703, 0.9098], ["O", 0.7411, 0.1408, 0.8512], ["O", 0.6587, 0.34, 0.9624], ["O", 0.668, 0.8281, 0.964], ["Zr", 0.8106, 0.3149, 0.6807], ["O", 0.4714, 0.1851, 0.9058], ["O", 0.3405, 0.6926, 0.6546], ["O", 0.6637, 0.8402, 0.6556], ["O", 0.7926, 0.9528, 0.7154], ["O", 0.8254, 0.1691, 0.6545], ["Y", 0.8576, 0.4381, 0.9311], ["O", 0.7238, 0.4363, 0.766], ["O", 0.3176, 0.3397, 0.903], ["O", 0.6511, 0.599, 0.7295], ["O", 0.2841, 0.6372, 0.7792], ["Zr", 0.994, 0.3531, 0.8634], ["O", 0.9907, 0.4849, 0.6548], ["Y", 0.848, 0.023, 0.7611], ["Zr", 0.1741, 0.124, 0.8733], ["O", 0.1885, 0.6475, 0.7112], ["O", 0.118, 0.9909, 0.8366], ["Y", 0.0365, 0.6778, 0.6816], ["O", 0.1617, 0.3423, 0.6557], ["O", 0.4304, 0.0028, 0.849], ["Y", 0.2432, 0.4887, 0.9266], ["O", 0.0115, 0.355, 0.9118], ["Y", 0.9486, 0.1419, 0.9328], ["Zr", 0.1041, 0.6045, 0.8012], ["O", 0.8491, 0.8101, 0.7692], ["O", 0.0574, 0.1297, 0.7388], ["O", 0.9951, 0.0044, 0.6551], ["O", 0.2203, 0.5159, 0.8675], ["O", 0.8221, 0.8106, 0.8632], ["Y", 0.4232, 0.4839, 0.8619], ["O", 0.8404, 0.6643, 0.9642], ["O", 0.3531, 0.1748, 0.9627], ["O", 0.3315, 0.4301, 0.7272], ["O", 0.1616, 0.8421, 0.9637], ["O", 0.5817, 0.2283, 0.814], ["O", 0.4833, 0.4912, 0.9632], ["Y", 0.6332, 0.4944, 0.6861], ["O", 0.4724, 0.2571, 0.7097], ["O", 0.4109, 0.9726, 0.7196], ["O", 0.4812, 0.5088, 0.6562], ["Y", 0.2865, 0.52, 0.684], ["O", 0.7948, 0.9724, 0.8138], ["Zr", 0.6501, 0.4501, 0.8071], ["Zr", 0.5351, 0.818, 0.9319], ["Y", 0.6016, 0.2387, 0.8661], ["O", 0.7015, 0.1673, 0.711], ["O", 0.4249, 0.9613, 0.7847], ["Y", 0.9089, 0.8417, 0.8162], ["O", 0.1965, 0.0488, 0.7052], ["O", 0.0658, 0.7006, 0.7658], ["O", 0.1815, 0.7387, 0.8356], ["O", 0.7231, 0.9714, 0.908], ["O", 0.8433, 0.403, 0.8767], ["O", 0.3451, 0.1886, 0.652], ["Y", 0.3294, 0.0734, 0.8124], ["Zr", 0.4984, 0.3589, 0.9326], ["O", 0.5476, 0.8379, 0.8449], ["Zr", 0.9776, 0.9762, 0.6985], ["Zr", 0.9952, 0.8165, 0.9387], ["O", 0.4979, 0.9753, 0.9619]]}, "structure_after_r2scan": {"lattice_angstrom": [[9.228, 5.328, 0.0], [-9.228, 5.328, 0.0], [0.0, 0.0, 44.383]], "sites_fractional": [["Si", 0.9989, 0.495, 0.6165], ["Si", 0.171, 0.8406, 0.6175], ["Si", 0.9992, 0.9996, 0.6181], ["Si", 0.1654, 0.3336, 0.619], ["Si", 0.3351, 0.6716, 0.6183], ["Si", 0.336, 0.1717, 0.6161], ["Si", 0.4955, 0.5033, 0.618], ["Si", 0.6667, 0.8328, 0.6184], ["Si", 0.5014, 0.0, 0.6168], ["Si", 0.6678, 0.331, 0.6155], ["Si", 0.8317, 0.6629, 0.6187], ["Si", 0.8335, 0.1626, 0.6162], ["C", 0.1656, 0.6683, 0.6045], ["C", 0.3361, 0.0033, 0.6028], ["C", 0.1663, 0.1674, 0.604], ["C", 0.3305, 0.5016, 0.6037], ["C", 0.501, 0.8344, 0.6032], ["C", 0.503, 0.3384, 0.6033], ["C", 0.6665, 0.666, 0.6042], ["C", 0.8336, 0.9979, 0.6032], ["C", 0.6671, 0.165, 0.6026], ["C", 0.8339, 0.4986, 0.603], ["C", 0.9996, 0.8325, 0.6045], ["C", 0.9999, 0.3307, 0.603], ["Si", 0.1664, 0.667, 0.5612], ["Si", 0.3337, 0.0002, 0.5605], ["Si", 0.1661, 0.1669, 0.5611], ["Si", 0.3327, 0.5003, 0.5611], ["Si", 0.5002, 0.8333, 0.5609], ["Si", 0.5008, 0.3349, 0.5606], ["Si", 0.6666, 0.6665, 0.5613], ["Si", 0.8333, 0.9993, 0.5608], ["Si", 0.6666, 0.166, 0.5603], ["Si", 0.8334, 0.4999, 0.5606], ["Si", 0.9996, 0.8329, 0.5613], ["Si", 0.0002, 0.3327, 0.5607], ["C", 0.1667, 0.5, 0.5467], ["C", 0.3333, 0.8333, 0.5467], ["C", 0.1667, 1.0, 0.5467], ["C", 0.3333, 0.3333, 0.5467], ["C", 0.5, 0.6667, 0.5467], ["C", 0.5, 0.1667, 0.5467], ["C", 0.6667, 0.5, 0.5467], ["C", 0.8333, 0.8333, 0.5467], ["C", 0.6667, 1.0, 0.5467], ["C", 0.8333, 0.3333, 0.5467], ["C", 0.0, 0.6667, 0.5467], ["C", 0.0, 0.1667, 0.5467], ["Si", 0.1667, 0.5, 0.504], ["Si", 0.3333, 0.8333, 0.504], ["Si", 0.1667, 1.0, 0.504], ["Si", 0.3333, 0.3333, 0.504], ["Si", 0.5, 0.6667, 0.504], ["Si", 0.5, 0.1667, 0.504], ["Si", 0.6667, 0.5, 0.504], ["Si", 0.8333, 0.8333, 0.504], ["Si", 0.6667, 1.0, 0.504], ["Si", 0.8333, 0.3333, 0.504], ["Si", 0.0, 0.6667, 0.504], ["Si", 0.0, 0.1667, 0.504], ["C", 0.1667, 0.6667, 0.4898], ["C", 0.3333, 0.0, 0.4898], ["C", 0.1667, 0.1667, 0.4898], ["C", 0.3333, 0.5, 0.4898], ["C", 0.5, 0.8333, 0.4898], ["C", 0.5, 0.3333, 0.4898], ["C", 0.6667, 0.6667, 0.4898], ["C", 0.8333, 0.0, 0.4898], ["C", 0.6667, 0.1667, 0.4898], ["C", 0.8333, 0.5, 0.4898], ["C", 0.0, 0.8333, 0.4898], ["C", 0.0, 0.3333, 0.4898], ["Si", 0.1667, 0.6667, 0.4472], ["Si", 0.3333, 0.0, 0.4472], ["Si", 0.1667, 0.1667, 0.4472], ["Si", 0.3333, 0.5, 0.4472], ["Si", 0.5, 0.8333, 0.4472], ["Si", 0.5, 0.3333, 0.4472], ["Si", 0.6667, 0.6667, 0.4472], ["Si", 0.8333, 0.0, 0.4472], ["Si", 0.6667, 0.1667, 0.4472], ["Si", 0.8333, 0.5, 0.4472], ["Si", 0.0, 0.8333, 0.4472], ["Si", 0.0, 0.3333, 0.4472], ["C", 1.0, 0.5, 0.4332], ["C", 0.1667, 0.8333, 0.4332], ["C", 0.0, 0.0, 0.4332], ["C", 0.1667, 0.3333, 0.4332], ["C", 0.3333, 0.6667, 0.4332], ["C", 0.3333, 0.1667, 0.4332], ["C", 0.5, 0.5, 0.4332], ["C", 0.6667, 0.8333, 0.4332], ["C", 0.5, 1.0, 0.4332], ["C", 0.6667, 0.3333, 0.4332], ["C", 0.8333, 0.6667, 0.4332], ["C", 0.8333, 0.1667, 0.4332], ["Si", 1.0, 0.5, 0.3905], ["Si", 0.1667, 0.8333, 0.3905], ["Si", 0.0, 0.0, 0.3905], ["Si", 0.1667, 0.3333, 0.3905], ["Si", 0.3333, 0.6667, 0.3905], ["Si", 0.3333, 0.1667, 0.3905], ["Si", 0.5, 0.5, 0.3905], ["Si", 0.6667, 0.8333, 0.3905], ["Si", 0.5, 1.0, 0.3905], ["Si", 0.6667, 0.3333, 0.3905], ["Si", 0.8333, 0.6667, 0.3905], ["Si", 0.8333, 0.1667, 0.3905], ["C", 0.1667, 0.6667, 0.3763], ["C", 0.3333, 0.0, 0.3763], ["C", 0.1667, 0.1667, 0.3763], ["C", 0.3333, 0.5, 0.3763], ["C", 0.5, 0.8333, 0.3763], ["C", 0.5, 0.3333, 0.3763], ["C", 0.6667, 0.6667, 0.3763], ["C", 0.8333, 0.0, 0.3763], ["C", 0.6667, 0.1667, 0.3763], ["C", 0.8333, 0.5, 0.3763], ["C", 0.0, 0.8333, 0.3763], ["C", 0.0, 0.3333, 0.3763], ["H", 0.1667, 0.6667, 0.3522], ["H", 0.3333, 0.0, 0.3522], ["H", 0.1667, 0.1667, 0.3522], ["H", 0.3333, 0.5, 0.3522], ["H", 0.5, 0.8333, 0.3522], ["H", 0.5, 0.3333, 0.3522], ["H", 0.6667, 0.6667, 0.3522], ["H", 0.8333, 0.0, 0.3522], ["H", 0.6667, 0.1667, 0.3522], ["H", 0.8333, 0.5, 0.3522], ["H", 0.0, 0.8333, 0.3522], ["H", 0.0, 0.3333, 0.3522], ["Si", 0.0031, 0.5011, 1.0], ["Si", 0.167, 0.8328, 0.0012], ["Si", 0.999, 0.9948, 0.9994], ["Si", 0.1607, 0.3263, 0.999], ["Si", 0.3344, 0.6654, 0.9988], ["Si", 0.3366, 0.1713, 0.9999], ["Si", 0.4968, 0.501, 0.0005], ["Si", 0.6675, 0.8336, 0.0], ["Si", 0.499, 0.9958, 0.9996], ["Si", 0.6656, 0.3345, 0.0006], ["Si", 0.8308, 0.663, 0.0018], ["Si", 0.8305, 0.1698, 0.9996], ["C", 0.1696, 0.6679, 0.0138], ["C", 0.3343, 0.001, 0.0134], ["C", 0.1656, 0.1631, 0.0134], ["C", 0.328, 0.4967, 0.0134], ["C", 0.4997, 0.8312, 0.0141], ["C", 0.5005, 0.3359, 0.0147], ["C", 0.6655, 0.6667, 0.0143], ["C", 0.8346, 0.002, 0.0131], ["C", 0.663, 0.1649, 0.0137], ["C", 0.8343, 0.4983, 0.0147], ["C", 0.9995, 0.8311, 0.0147], ["C", 0.9988, 0.3325, 0.0141], ["Si", 0.1675, 0.6667, 0.0566], ["Si", 0.3337, 0.0003, 0.0565], ["Si", 0.1663, 0.166, 0.0563], ["Si", 0.3318, 0.4993, 0.0563], ["Si", 0.4997, 0.8327, 0.0566], ["Si", 0.5001, 0.3339, 0.0569], ["Si", 0.6661, 0.6665, 0.0568], ["Si", 0.8338, 0.0007, 0.0562], ["Si", 0.6659, 0.1661, 0.0565], ["Si", 0.8335, 0.4994, 0.0569], ["Si", 0.0001, 0.8332, 0.057], ["Si", 0.9998, 0.3331, 0.0565], ["C", 0.1667, 0.5, 0.0708], ["C", 0.3333, 0.8333, 0.0708], ["C", 0.1667, 1.0, 0.0708], ["C", 0.3333, 0.3333, 0.0708], ["C", 0.5, 0.6667, 0.0708], ["C", 0.5, 0.1667, 0.0708], ["C", 0.6667, 0.5, 0.0708], ["C", 0.8333, 0.8333, 0.0708], ["C", 0.6667, 1.0, 0.0708], ["C", 0.8333, 0.3333, 0.0708], ["C", 0.0, 0.6667, 0.0708], ["C", 0.0, 0.1667, 0.0708], ["Si", 0.1667, 0.5, 0.1135], ["Si", 0.3333, 0.8333, 0.1135], ["Si", 0.1667, 1.0, 0.1135], ["Si", 0.3333, 0.3333, 0.1135], ["Si", 0.5, 0.6667, 0.1135], ["Si", 0.5, 0.1667, 0.1135], ["Si", 0.6667, 0.5, 0.1135], ["Si", 0.8333, 0.8333, 0.1135], ["Si", 0.6667, 1.0, 0.1135], ["Si", 0.8333, 0.3333, 0.1135], ["Si", 0.0, 0.6667, 0.1135], ["Si", 0.0, 0.1667, 0.1135], ["C", 0.1667, 0.6667, 0.1277], ["C", 0.3333, 0.0, 0.1277], ["C", 0.1667, 0.1667, 0.1277], ["C", 0.3333, 0.5, 0.1277], ["C", 0.5, 0.8333, 0.1277], ["C", 0.5, 0.3333, 0.1277], ["C", 0.6667, 0.6667, 0.1277], ["C", 0.8333, 0.0, 0.1277], ["C", 0.6667, 0.1667, 0.1277], ["C", 0.8333, 0.5, 0.1277], ["C", 0.0, 0.8333, 0.1277], ["C", 0.0, 0.3333, 0.1277], ["Si", 0.1667, 0.6667, 0.1702], ["Si", 0.3333, 0.0, 0.1702], ["Si", 0.1667, 0.1667, 0.1702], ["Si", 0.3333, 0.5, 0.1702], ["Si", 0.5, 0.8333, 0.1702], ["Si", 0.5, 0.3333, 0.1702], ["Si", 0.6667, 0.6667, 0.1702], ["Si", 0.8333, 0.0, 0.1702], ["Si", 0.6667, 0.1667, 0.1702], ["Si", 0.8333, 0.5, 0.1702], ["Si", 0.0, 0.8333, 0.1702], ["Si", 0.0, 0.3333, 0.1702], ["C", 1.0, 0.5, 0.1843], ["C", 0.1667, 0.8333, 0.1843], ["C", 0.0, 0.0, 0.1843], ["C", 0.1667, 0.3333, 0.1843], ["C", 0.3333, 0.6667, 0.1843], ["C", 0.3333, 0.1667, 0.1843], ["C", 0.5, 0.5, 0.1843], ["C", 0.6667, 0.8333, 0.1843], ["C", 0.5, 1.0, 0.1843], ["C", 0.6667, 0.3333, 0.1843], ["C", 0.8333, 0.6667, 0.1843], ["C", 0.8333, 0.1667, 0.1843], ["Si", 1.0, 0.5, 0.2269], ["Si", 0.1667, 0.8333, 0.2269], ["Si", 0.0, 0.0, 0.2269], ["Si", 0.1667, 0.3333, 0.2269], ["Si", 0.3333, 0.6667, 0.2269], ["Si", 0.3333, 0.1667, 0.2269], ["Si", 0.5, 0.5, 0.2269], ["Si", 0.6667, 0.8333, 0.2269], ["Si", 0.5, 1.0, 0.2269], ["Si", 0.6667, 0.3333, 0.2269], ["Si", 0.8333, 0.6667, 0.2269], ["Si", 0.8333, 0.1667, 0.2269], ["C", 0.1667, 0.6667, 0.2411], ["C", 0.3333, 0.0, 0.2411], ["C", 0.1667, 0.1667, 0.2411], ["C", 0.3333, 0.5, 0.2411], ["C", 0.5, 0.8333, 0.2411], ["C", 0.5, 0.3333, 0.2411], ["C", 0.6667, 0.6667, 0.2411], ["C", 0.8333, 0.0, 0.2411], ["C", 0.6667, 0.1667, 0.2411], ["C", 0.8333, 0.5, 0.2411], ["C", 0.0, 0.8333, 0.2411], ["C", 0.0, 0.3333, 0.2411], ["H", 0.1667, 0.6667, 0.2652], ["H", 0.3333, 0.0, 0.2652], ["H", 0.1667, 0.1667, 0.2652], ["H", 0.3333, 0.5, 0.2652], ["H", 0.5, 0.8333, 0.2652], ["H", 0.5, 0.3333, 0.2652], ["H", 0.6667, 0.6667, 0.2652], ["H", 0.8333, 0.0, 0.2652], ["H", 0.6667, 0.1667, 0.2652], ["H", 0.8333, 0.5, 0.2652], ["H", 0.0, 0.8333, 0.2652], ["H", 0.0, 0.3333, 0.2652], ["Zr", 0.3169, 0.7618, 0.7444], ["O", 0.8419, 0.4789, 0.7065], ["Zr", 0.2768, 0.2053, 0.7336], ["O", 0.5934, 0.399, 0.8548], ["O", 0.5029, 0.4813, 0.8031], ["O", 0.7009, 0.5104, 0.9136], ["Y", 0.5127, 0.5829, 0.7573], ["O", 0.3461, 0.6683, 0.9611], ["O", 0.6742, 0.3216, 0.6536], ["O", 0.1236, 0.9567, 0.9063], ["Zr", 0.3639, 0.0481, 0.6807], ["Zr", 0.6071, 0.999, 0.8115], ["O", 0.365, 0.1706, 0.7691], ["O", 0.8249, 0.1806, 0.9624], ["Y", 0.3408, 0.0189, 0.9327], ["Y", 0.6006, 0.9182, 0.6904], ["O", 0.1873, 0.8615, 0.655], ["O", 0.4117, 0.6688, 0.9011], ["O", 0.9584, 0.7725, 0.7131], ["Zr", 0.8346, 0.6057, 0.7429], ["O", 0.7086, 0.0868, 0.7728], ["Zr", 0.361, 0.773, 0.8664], ["O", 0.014, 0.5087, 0.9635], ["Y", 0.5685, 0.1579, 0.7484], ["O", 0.1436, 0.306, 0.9622], ["O", 0.5007, 0.0049, 0.6544], ["Y", 0.821, 0.5694, 0.8731], ["O", 0.9932, 0.9765, 0.9619], ["O", 0.4788, 0.7377, 0.7303], ["O", 0.8375, 0.565, 0.8225], ["Zr", 0.7521, 0.9246, 0.8627], ["O", 0.9773, 0.1056, 0.8698], ["O", 0.9776, 0.3835, 0.8207], ["O", 0.294, 0.1666, 0.8508], ["O", 0.4161, 0.9076, 0.9023], ["O", 0.8292, 0.6428, 0.6555], ["O", 0.9895, 0.6408, 0.9088], ["O", 0.7375, 0.1057, 0.85], ["O", 0.6656, 0.3422, 0.9638], ["O", 0.6651, 0.8383, 0.9632], ["Zr", 0.8181, 0.3026, 0.6801], ["O", 0.5134, 0.2045, 0.9109], ["O", 0.338, 0.6833, 0.655], ["O", 0.6636, 0.8338, 0.6546], ["O", 0.7901, 0.9358, 0.7144], ["O", 0.8273, 0.1596, 0.6533], ["Y", 0.8487, 0.3971, 0.9317], ["O", 0.7028, 0.4061, 0.7649], ["O", 0.3627, 0.3738, 0.9063], ["O", 0.6454, 0.5695, 0.7235], ["O", 0.2481, 0.6185, 0.7799], ["Zr", 0.9757, 0.3082, 0.8628], ["O", 0.9893, 0.4782, 0.6541], ["Y", 0.8388, 0.9941, 0.7608], ["Zr", 0.0976, 0.0107, 0.8645], ["O", 0.1833, 0.631, 0.7122], ["O", 0.0959, 0.9377, 0.8219], ["Y", 0.0396, 0.6682, 0.6815], ["O", 0.1639, 0.3414, 0.6558], ["O", 0.4311, 0.9697, 0.8439], ["Y", 0.2386, 0.4691, 0.9264], ["O", 0.0036, 0.3202, 0.9109], ["Y", 0.9344, 0.1107, 0.934], ["Zr", 0.0788, 0.5836, 0.8057], ["O", 0.7723, 0.7447, 0.767], ["O", 0.0527, 0.104, 0.7393], ["O", 0.9947, 0.997, 0.6549], ["O", 0.1941, 0.4335, 0.864], ["O", 0.8662, 0.8109, 0.8616], ["Y", 0.3806, 0.3996, 0.8579], ["O", 0.8359, 0.6628, 0.965], ["O", 0.3545, 0.1854, 0.963], ["O", 0.337, 0.4136, 0.7277], ["O", 0.1658, 0.8376, 0.9632], ["O", 0.5763, 0.1925, 0.8125], ["O", 0.4884, 0.5013, 0.9639], ["Y", 0.6203, 0.4618, 0.6825], ["O", 0.4696, 0.2356, 0.7094], ["O", 0.4128, 0.9505, 0.7173], ["O", 0.4804, 0.5034, 0.6553], ["Y", 0.2944, 0.513, 0.6849], ["O", 0.7783, 0.9314, 0.8117], ["Zr", 0.6385, 0.4061, 0.8081], ["Zr", 0.5182, 0.8281, 0.9337], ["Y", 0.5854, 0.189, 0.8675], ["O", 0.703, 0.1548, 0.71], ["O", 0.4222, 0.9308, 0.7808], ["Y", 0.8823, 0.7798, 0.8094], ["O", 0.1941, 0.0347, 0.7043], ["O", 0.0062, 0.6818, 0.775], ["O", 0.1737, 0.6989, 0.8425], ["O", 0.7188, 0.9421, 0.9065], ["O", 0.8226, 0.3615, 0.8783], ["O", 0.3532, 0.1842, 0.6525], ["Y", 0.3221, 0.0339, 0.809], ["Zr", 0.5196, 0.3779, 0.934], ["O", 0.5443, 0.806, 0.8447], ["Zr", 0.9745, 0.9571, 0.6981], ["Zr", 0.9923, 0.7806, 0.9375], ["O", 0.4888, 0.9762, 0.962]]}, "definitions": "The barrier for holes is the channel's valence edge less the insulator's, and that for electrons is the insulator's conduction edge less the channel's. By our own rule, the glass's valence edge passes over one filled level for every 20 anions, which in oxides usually puts it 0.2 to 0.7 eV under the highest, and with nitrogen can put it further. Its conduction edge passes over up to as many empty levels that are spread over fewer than ten atoms.", "run_times": ["r²SCAN and HSE06 on the channel's crystal (8 atoms): 8 s on 16 vCPUs (Intel Xeon).", "melt, quench and vibrations of the glass with PET-MAD, 6 runs (99 atoms): 1,968 to 2,516 s each on 4 vCPUs (AMD EPYC).", "r²SCAN relaxation of the glass in the DFT code, 6 runs (99 atoms): 97 to 996 s each on 16 vCPUs (AMD EPYC, Intel Xeon).", "levels of the glass in the DFT code, once with HSE06 and twice with dielectric-dependent PBE0, 6 runs (99 atoms): 216 to 471 s each on 16 vCPUs (AMD EPYC, Intel Xeon).", "melt and quench of the insulator on the channel with PET-MAD, 10 runs (268 atoms): 637 to 2,072 s each on 16 vCPUs (AMD EPYC, Intel Xeon).", "r²SCAN relaxation of the stack in the DFT code, 10 runs (364 atoms): 155 to 815 s each on 16 vCPUs (AMD EPYC, Intel Xeon)."]}